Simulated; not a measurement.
{"formula": "Ba3Rh2WO9", "space_group": "P6_3/mmc", "property": "refractive index and optical absorption", "method": {"name": "r²SCAN by independent particles, moved to HSE06's gap, without excitons, local fields, phonons or spin–orbit coupling", "program": "dft", "known_error": "In our tests on 54 crystals with direct gaps over 1.2 eV, it missed the refractive index measured below the gap by 3% on average, while Abbe numbers were about a quarter too high, and absorption near the edge was often only half the measured."}, "notes": ["If p, d or f levels of W form a band edge, spin–orbit coupling mixes them, which can brighten a weak or forbidden transition, though not one that parity forbids, and can shrink the spread between polarisations.", "If this gap lies between the filled and the empty d levels of Rh, excitations within that shell can absorb light far below it.", "The onsets share the error of HSE06's gap. In our tests on 13 compounds of Ru, Rh or Os without moments, to which it gave under 2.3 eV, HSE06's gap was always wider than the measured one, by 0.35 eV on average.", "The remaining notes are on the crystal's structure and ground state.", "In our tests on compounds of Rh, Ir, Pd, Pt or Au with oxygen or a halogen, the gap in r²SCAN was typically 30 to 50% narrower than HSE06's, which may itself be too wide."], "caution": "Some of these results are doubtful; see the notes after them.", "structure": {"cell": {"a": 5.728, "c": 14.348}, "sites": [["Ba", "2b", 0, 0, 0.25], ["Ba", "4f", "1/3", "2/3", 0.0986], ["Rh", "4f", "1/3", "2/3", 0.6563], ["W", "2a", 0, 0, 0], ["O", "6h", 0.5152, 0.0304, 0.25], ["O", "12k", 0.1586, 0.3172, 0.5766]], "relaxed_in": "r²SCAN", "starting_structure": "a guess, made by putting other elements into another crystal's structure, and relaxing or resizing it with learned potentials"}, "values": {"refractive_index_at_long_wavelengths": 2.36, "electronic_permittivity": 5.56, "refractive_index_at_589_nm": 2.47, "refractive_index_at_589_nm_by_polarisation": {"across c": 2.44, "along c": 2.52}, "birefringence_at_long_wavelengths": 0.065, "birefringence_at_589_nm": 0.08, "abbe_number": 15, "onset_of_direct_absorption_at_1_per_μm_eV": 3.36, "onset_above_band_gap_eV": 0.11, "onset_of_direct_absorption_at_10_per_μm_eV": 3.77, "direct_absorption_at_589_nm_per_μm": 0, "efficiency_of_an_ideal_solar_cell_0.5_μm_thick_by_direct_absorption_percent": 1.9}, "ground_state": {"method": "r²SCAN", "program": "dft", "energy_above_hull_meV_per_atom": 0, "magnetic_order": "none"}, "notes_on_the_results": {"notes": ["Every transition is moved up by 1.41 eV, which makes the least direct gap 3.25 eV, as in HSE06. That is also its band gap.", "The transition across r²SCAN's least direct gap, at M, is forbidden or nearly so: its Kane energy 2|p|²/m is under 0.01 eV. The first transition at that point whose mean Kane energy is 1 eV or more lies 1.41 eV higher.", "Some polarisation reaches 1 per μm at 3.31 eV, and at 3.50 eV all of them do, a spread of 0.19 eV. By axis, it is first reached at 3.50 eV across c and 3.31 eV along c.", "Up to 10 eV, the mean ε₂, smoothed by 0.1 eV, has peaks of 6.9 at 4.2 eV, 8.7 at 6.7 eV and 5.3 at 7.8 eV.", "Spin–orbit coupling, which is left out, narrows the least direct gap by 0.15 eV, and may move the onsets by as much."]}, "run_times": {"this_property": ["HSE06 single point with band energies (30 atoms, 32 k-points, bands at 2 k-points): 42 s on 16 vCPUs (AMD EPYC).", "r²SCAN single point with independent-particle optics (30 atoms, 50 k-points, 280 bands, k·p interpolation between the k-points): 2.1 min on 4 vCPUs (AMD EPYC).", "r²SCAN single point with independent-particle optics (30 atoms, 50 k-points, 1 k-point for the optics, 103 empty bands): 36 s on 4 vCPUs (AMD EPYC).", "Together these used 22 vCPU-minutes."]}}